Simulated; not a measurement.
{"material": "amorphous SiO₂/largely crystalline HfO₂ with an oxide layer of 75% Mo and 25% La", "family": "dipole layers between amorphous silica and largely crystalline hafnia", "design": {"dopant": "Mo", "codopant": "La", "share": 25}, "added_cations_1e14_per_cm2": {"La": 1.81, "Mo": 5.44}, "method": "Learned potentials made this structure. NEP89 quenched the two films, and PET-MAD relaxed them, and then, with every mass set to 25 u, melted the middle of the stack at 5000 K, held it at 3200 K for 4.5 ps, cooled it to 1400 K in 9 ps and then to 100 K, and relaxed it. r²SCAN at 500 eV (PAW, Γ point, dipole correction) then relaxed it for up to 12 steps, towards 0.12 eV/Å. Atoms tagged 0 stayed where the potentials put them, and those tagged 2 moved as one body. The undoped stacks' and crystalline oxides' values were calculated beforehand in the DFT code, with the same PAW files. A threshold shift is the vacuum step of a blank, which is the same stack with a layer of HfO₂, less this stack's.", "check_against_measurements": "This method missed its check: for six elements, differences between mean shifts were 0.32 V off, where 0.25 was allowed and predicting no change gives 0.44. That supports a large change's direction, and not its size. The other quantities are unchecked. No measured shift was compared for Mo.", "limits": "There is no silicon channel, gate metal or fixed charge, and the layer was put at the interface by hand. The potentials have no explicit long-range electrostatics. PET-MAD's energies favour large dipoles more than r²SCAN's do, so it probably exaggerates differences between layers. The slab's free faces can set its gap. The melt's height is fixed by an assumed volume for each oxide, which the added thickness mostly repeats.", "note": "This is one small glass. Its step scatters from glass to glass by 0.6 to 1.2 V, depending on the layer, so only the mean of many is a prediction. A state's shares are as the DFT code divides it among the atoms, and another division would give other shares.", "zero_of_the_shifts": "The blank only adds HfO₂ to HfO₂, which should shift nothing, yet its vacuum step lies 0.26 ± 0.05 V from that of the stack with no layer, for an unknown cause. So the zero of these shifts is unsure by about that much, and those from the blank were mostly more negative than the measured ones.", "threshold_shift_of_all_cells_V": {"mean": -0.326, "standard_error": 0.084, "cells": 125, "mean_from_the_stack_with_no_layer": -0.053}, "r2SCAN": {"vacuum_step_hafnia_less_silica_eV": -2.722, "slab_gap_eV": 2.168, "highest_filled_state_shares": {"Si": 0.02, "O": 0.95, "Hf": 0.0, "Mo": 0.01, "La": 0.02}, "lowest_empty_state_shares": {"Si": 0.0, "O": 0.37, "Hf": 0.05, "Mo": 0.58, "La": 0.0}, "threshold_shift_V": 0.417, "largest_force_left_eV_per_angstrom": 0.118, "dopants": {"La": {"effective_coordination_number": 5.02, "oxygen_bond_angstrom": 2.428, "share_of_its_oxygens_on_Si": 0.27, "share_of_its_oxygens_on_Hf": 0.45}, "Mo": {"effective_coordination_number": 4.51, "oxygen_bond_angstrom": 1.826, "share_of_its_oxygens_on_Si": 0.29, "share_of_its_oxygens_on_Hf": 0.46}}, "Si_O_Si_bridges": 43, "oxygens_on_one_Si": 10, "O_O_bonds": 0}, "structure_from_the_learned_potentials": {"cell_angstrom": [10.5, 10.5, 31.0], "elements": "Si O Si Si Si O O Si O O Si O O O O O Si O Si O O O O Si O Si Si O O O O Si O O O Si Si Si O O O Si Si Si Si O Si O O O O O O Si O O Si O O O O O O O O O Si O O Si O O Hf Hf O O O O Hf O Hf O O O O O O O Hf O O O O Hf Hf O O O Hf Hf O O Hf Hf O O O Hf O O O O O O O Hf Hf O Hf O O O O O O O O Hf O Hf O Hf Hf O O Hf O Hf O Hf O Hf Hf O O Mo O O Mo O O O O O Mo O O Mo La Mo O O O O O O Mo O O O La O O", "tags": "00010100000110000111010101100011010000111011011010101100001101001110101121222121112211121121222212212221221122112221221111221112121121122122111111111111111111111111111111111", "positions_angstrom": [[4.517, 4.554, 6.487], [3.075, 4.313, 7.18], [4.161, 9.939, 6.504], [8.218, 7.084, 12.173], [8.043, 7.101, 6.569], [4.192, 0.763, 10.557], [4.951, 3.144, 5.83], [3.866, 0.668, 8.984], [1.1, 3.578, 8.847], [8.564, 9.489, 8.935], [5.426, 1.963, 6.847], [9.024, 8.048, 11.156], [5.91, 1.187, 12.484], [9.339, 2.092, 8.575], [1.422, 2.11, 6.739], [8.844, 5.83, 5.973], [1.598, 0.598, 7.32], [8.136, 7.407, 13.771], [3.207, 8.51, 12.014], [0.085, 9.236, 13.149], [9.036, 8.365, 6.631], [4.152, 9.673, 12.641], [6.899, 2.22, 7.413], [10.071, 4.558, 12.209], [2.257, 0.732, 8.798], [5.334, 6.465, 11.33], [8.883, 9.544, 10.526], [7.51, 6.721, 8.067], [4.508, 1.939, 8.201], [8.569, 0.456, 6.678], [1.306, 0.998, 12.564], [0.772, 10.068, 11.963], [5.689, 4.797, 7.593], [5.957, 0.835, 17.574], [2.621, 10.382, 6.284], [6.006, 6.187, 8.366], [9.541, 4.578, 6.688], [8.461, 1.982, 7.194], [6.687, 7.23, 11.704], [5.638, 5.828, 9.886], [7.729, 10.329, 11.341], [9.264, 9.726, 7.468], [4.414, 0.711, 12.164], [1.774, 6.286, 13.702], [1.624, 3.633, 7.294], [7.005, 9.701, 13.83], [9.413, 2.233, 14.299], [5.227, 0.574, 6.032], [8.84, 5.601, 12.089], [0.638, 4.596, 6.429], [1.877, 2.905, 15.13], [5.017, 7.252, 7.645], [2.493, 7.609, 13.137], [4.692, 5.694, 14.074], [9.304, 4.631, 8.322], [4.519, 5.859, 5.496], [5.155, 7.275, 6.018], [0.322, 10.137, 7.513], [0.047, 1.169, 14.736], [0.116, 3.362, 17.931], [6.736, 7.377, 5.635], [8.283, 1.459, 13.458], [4.384, 8.617, 5.597], [4.37, 9.854, 8.143], [10.258, 10.358, 10.733], [9.981, 3.708, 10.808], [7.274, 0.405, 12.782], [8.979, 3.137, 6.172], [2.013, 9.261, 11.239], [10.008, 3.449, 9.207], [4.112, 7.509, 11.124], [9.888, 3.515, 13.435], [3.65, 2.896, 23.984], [1.871, 6.5, 21.311], [8.894, 1.485, 23.499], [3.652, 1.524, 25.459], [1.903, 4.014, 23.682], [4.333, 6.701, 17.33], [0.152, 2.9, 23.98], [7.212, 2.614, 21.66], [5.411, 1.31, 21.367], [5.28, 2.589, 19.872], [5.399, 1.486, 23.498], [3.648, 6.784, 25.429], [7.076, 5.383, 21.571], [0.097, 7.763, 21.742], [7.123, 0.128, 21.664], [1.906, 9.271, 23.67], [5.287, 6.428, 21.412], [6.888, 5.342, 18.131], [7.151, 4.344, 25.503], [0.28, 5.206, 21.585], [3.647, 4.342, 25.504], [0.154, 8.154, 23.95], [5.399, 5.492, 25.068], [8.899, 4.011, 23.688], [0.456, 10.498, 20.981], [3.657, 9.58, 25.488], [8.904, 0.23, 25.076], [10.466, 8.761, 19.828], [5.399, 4.012, 23.692], [0.153, 4.344, 25.497], [7.154, 8.151, 23.954], [3.592, 3.867, 20.07], [0.15, 6.784, 25.422], [5.396, 6.739, 23.476], [3.676, 2.616, 21.861], [8.97, 6.173, 21.409], [5.408, 9.269, 23.673], [1.903, 6.744, 23.472], [5.476, 9.24, 15.848], [9.329, 0.703, 17.383], [7.148, 1.526, 25.46], [0.155, 9.582, 25.488], [0.153, 1.525, 25.449], [8.991, 1.09, 21.345], [3.655, 8.152, 23.952], [7.148, 6.784, 25.431], [6.946, 3.948, 19.98], [3.608, 7.847, 21.818], [8.9, 4.614, 20.024], [5.354, 4.849, 15.328], [8.895, 6.74, 23.473], [7.158, 9.581, 25.494], [9.013, 7.251, 19.732], [5.239, 5.086, 19.913], [0.151, 2.518, 21.865], [1.902, 5.492, 25.061], [8.747, 9.87, 20.172], [7.148, 2.898, 23.985], [5.534, 10.255, 19.938], [8.543, 7.228, 17.632], [8.9, 5.492, 25.063], [1.927, 8.013, 19.824], [7.133, 7.943, 21.721], [5.406, 0.23, 25.077], [1.907, 1.488, 23.497], [0.222, 3.708, 20.084], [8.903, 9.269, 23.671], [1.906, 0.23, 25.074], [3.512, 0.08, 21.226], [1.915, 1.279, 21.445], [3.723, 9.018, 19.961], [6.844, 6.87, 16.282], [10.219, 8.511, 17.872], [4.668, 0.091, 16.799], [5.368, 7.184, 14.225], [0.941, 5.408, 12.58], [5.321, 5.32, 17.169], [3.086, 5.465, 14.317], [9.799, 5.868, 17.117], [3.499, 5.292, 21.587], [7.23, 8.734, 18.572], [3.986, 1.345, 15.805], [6.846, 8.176, 14.973], [4.169, 4.101, 17.815], [2.146, 10.341, 15.135], [9.082, 2.374, 17.542], [0.065, 9.151, 15.362], [2.095, 1.395, 14.291], [1.986, 2.493, 19.879], [0.912, 6.672, 15.006], [4.988, 5.357, 12.497], [1.854, 5.077, 19.538], [3.567, 1.702, 13.149], [8.858, 2.839, 15.74], [6.971, 9.149, 20.253], [7.527, 2.835, 18.235], [8.307, 8.692, 16.019], [5.33, 7.806, 19.942], [1.315, 5.121, 16.799], [3.544, 9.859, 18.102], [9.399, 2.076, 19.71]]}, "structure_after_r2SCAN": {"cell_angstrom": [10.5, 10.5, 31.0], "elements": "Si O Si Si Si O O Si O O Si O O O O O Si O Si O O O O Si O Si Si O O O O Si O O O Si Si Si O O O Si Si Si Si O Si O O O O O O Si O O Si O O O O O O O O O Si O O Si O O Hf Hf O O O O Hf O Hf O O O O O O O Hf O O O O Hf Hf O O O Hf Hf O O Hf Hf O O O Hf O O O O O O O Hf Hf O Hf O O O O O O O O Hf O Hf O Hf Hf O O Hf O Hf O Hf O Hf Hf O O Mo O O Mo O O O O O Mo O O Mo La Mo O O O O O O Mo O O O La O O", "tags": "00010100000110000111010101100011010000111011011010101100001101001110101121222121112211121121222212212221221122112221221111221112121121122122111111111111111111111111111111111", "positions_angstrom": [[4.517, 4.554, 6.487], [3.075, 4.313, 7.18], [4.161, 9.939, 6.504], [8.207, 7.064, 12.071], [8.043, 7.101, 6.569], [4.213, 0.77, 10.548], [4.951, 3.144, 5.83], [3.866, 0.668, 8.984], [1.1, 3.578, 8.847], [8.564, 9.489, 8.935], [5.426, 1.963, 6.847], [9.071, 8.031, 11.113], [5.933, 1.208, 12.474], [9.339, 2.092, 8.575], [1.422, 2.11, 6.739], [8.844, 5.83, 5.973], [1.598, 0.598, 7.32], [8.087, 7.39, 13.66], [3.226, 8.566, 11.964], [0.108, 9.275, 13.096], [9.036, 8.365, 6.631], [4.173, 9.704, 12.637], [6.899, 2.22, 7.413], [10.08, 4.583, 12.154], [2.257, 0.732, 8.798], [5.308, 6.483, 11.266], [8.889, 9.532, 10.507], [7.51, 6.721, 8.067], [4.508, 1.939, 8.201], [8.569, 0.456, 6.678], [1.286, 1.066, 12.507], [0.782, 10.118, 11.916], [5.689, 4.797, 7.593], [5.913, 0.616, 17.442], [2.621, 10.382, 6.284], [6.006, 6.187, 8.366], [9.541, 4.578, 6.688], [8.461, 1.982, 7.194], [6.688, 7.226, 11.584], [5.591, 5.794, 9.855], [7.677, 10.251, 11.291], [9.264, 9.726, 7.468], [4.44, 0.735, 12.144], [1.751, 6.344, 13.6], [1.624, 3.633, 7.294], [7.069, 9.756, 13.825], [9.418, 2.242, 14.157], [5.227, 0.574, 6.032], [8.817, 5.578, 12.016], [0.638, 4.596, 6.429], [1.881, 2.954, 15.052], [5.017, 7.252, 7.645], [2.497, 7.654, 13.063], [4.645, 5.678, 13.954], [9.304, 4.631, 8.322], [4.519, 5.859, 5.496], [5.155, 7.275, 6.018], [0.322, 10.137, 7.513], [0.052, 1.224, 14.691], [0.007, 3.166, 17.693], [6.736, 7.377, 5.635], [8.387, 1.476, 13.206], [4.384, 8.617, 5.597], [4.37, 9.854, 8.143], [10.232, 10.394, 10.718], [9.987, 3.674, 10.807], [7.297, 0.402, 12.712], [8.979, 3.137, 6.172], [2.041, 9.342, 11.198], [10.008, 3.449, 9.207], [4.128, 7.572, 11.069], [9.948, 3.577, 13.421], [3.553, 2.637, 23.712], [1.781, 6.257, 21.037], [8.796, 1.226, 23.227], [3.555, 1.264, 25.187], [1.806, 3.755, 23.41], [4.285, 6.625, 17.202], [0.054, 2.64, 23.708], [7.094, 2.393, 21.406], [5.293, 1.089, 21.092], [5.174, 2.369, 19.602], [5.302, 1.226, 23.226], [3.551, 6.524, 25.158], [6.975, 5.157, 21.313], [0.012, 7.517, 21.499], [7.022, -0.081, 21.396], [1.808, 9.011, 23.398], [5.192, 6.196, 21.141], [6.853, 5.214, 17.929], [7.054, 4.085, 25.231], [0.193, 4.965, 21.33], [3.55, 4.082, 25.233], [0.057, 7.894, 23.679], [5.302, 5.233, 24.796], [8.802, 3.752, 23.416], [0.39, 10.281, 20.691], [3.56, 9.32, 25.217], [8.806, -0.03, 24.804], [10.393, 8.53, 19.594], [5.302, 3.752, 23.42], [0.056, 4.085, 25.225], [7.056, 7.891, 23.683], [3.494, 3.657, 19.755], [0.053, 6.524, 25.15], [5.299, 6.48, 23.204], [3.578, 2.385, 21.59], [8.881, 5.937, 21.144], [5.311, 9.009, 23.401], [1.806, 6.484, 23.2], [5.355, 9.178, 15.635], [9.202, 0.533, 17.07], [7.051, 1.266, 25.188], [0.058, 9.322, 25.217], [0.056, 1.266, 25.178], [8.912, 0.852, 21.072], [3.558, 7.892, 23.68], [7.051, 6.525, 25.159], [6.855, 3.724, 19.732], [3.518, 7.602, 21.556], [8.806, 4.376, 19.788], [5.291, 4.792, 15.186], [8.798, 6.481, 23.201], [7.06, 9.321, 25.222], [8.968, 6.998, 19.469], [5.156, 4.88, 19.623], [0.057, 2.279, 21.595], [1.805, 5.233, 24.789], [8.675, 9.596, 20.008], [7.051, 2.638, 23.714], [5.422, 10.027, 19.704], [8.464, 6.986, 17.395], [8.803, 5.232, 24.791], [1.851, 7.775, 19.571], [7.065, 7.703, 21.466], [5.309, -0.03, 24.805], [1.81, 1.228, 23.225], [0.128, 3.482, 19.82], [8.806, 9.01, 23.399], [1.809, -0.03, 24.802], [3.4, -0.157, 20.971], [1.83, 1.066, 21.168], [3.631, 8.798, 19.692], [6.739, 6.787, 16.13], [10.173, 8.317, 17.658], [4.583, 0.008, 16.624], [5.33, 7.159, 14.074], [0.932, 5.47, 12.473], [5.244, 5.229, 17.021], [3.039, 5.485, 14.216], [9.678, 5.641, 16.817], [3.411, 5.051, 21.299], [7.166, 8.559, 18.363], [3.974, 1.38, 15.742], [6.803, 8.144, 14.848], [4.018, 4.004, 17.565], [2.156, 10.357, 15.006], [8.965, 2.205, 17.299], [0.018, 9.19, 15.308], [2.093, 1.428, 14.21], [1.896, 2.28, 19.603], [0.89, 6.707, 14.907], [4.938, 5.339, 12.387], [1.747, 4.87, 19.281], [3.57, 1.738, 13.095], [8.692, 2.772, 15.548], [6.87, 8.936, 20.026], [7.407, 2.665, 17.99], [8.258, 8.561, 15.914], [5.253, 7.598, 19.701], [1.258, 4.968, 16.531], [3.434, 9.75, 17.897], [9.28, 1.844, 19.441]]}, "run_times": ["melt and quench of 2 cells with the learned potential PET-MAD, 64 runs (173 atoms): 2,351 to 5,609 s each on 4 vCPUs (AMD EPYC, Intel Xeon).", "r²SCAN relaxation, 127 runs (173 atoms): 161 to 933 s each on 16 vCPUs (AMD EPYC, Intel Xeon).", "HSE06 single point, 4 runs (173 atoms): 524 to 1,061 s each on 16 vCPUs (AMD EPYC, Intel Xeon)."]}